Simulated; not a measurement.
{"formula": "Ba12Au6N", "space_group": "R-3", "property": "Bader charges", "method": {"name": "r²SCAN, with Bader's analysis of the density", "program": "our DFT code", "known_error": "In our tests on over 100 crystals, our DFT code's and VASP's mean charges of an element differed by 0.01 e in the median, and by about 0.3 e at most, in perchlorates, where our DFT code's match a calculation with all the electrons."}, "notes": ["A Bader charge is not an oxidation state: in a salt it's usually smaller, and in an alloy it also counts how the atoms share the space.", "Our own script averages the atoms' charges, and gives any maximum of the density on a bond between two like atoms of a non-metal or metalloid to those atoms.", "Electrons between the atoms, as in an electride, count as an atom's unless the density has a maximum there.", "The values leave out spin–orbit coupling."], "structure": {"cell": {"a": 14.13, "c": 13.55}, "sites": [["Ba", "18f", 0.0297, 0.2207, 0.3978], ["Ba", "18f", 0.0439, 0.185, 0.8886], ["Au", "18f", 0.0528, 0.2725, 0.6482], ["N", "3a", 0, 0, 0]], "relaxed_in": "r²SCAN", "starting_structure": "a calculated one from the Alexandria database"}, "values": {"mean_charges_e": {"Ba": 1.05, "Au": -1.78, "N": -1.89}, "mean_basin_volumes_Å3": {"Ba": 36.9, "Au": 52.6, "N": 22.3}}, "ground_state": {"method": "r²SCAN", "program": "our DFT code", "energy_above_hull_meV_per_atom": 23, "magnetic_order": "none"}, "run_times": {"this_property": ["Our DFT code, r²SCAN single point with Bader charges (19 atoms, 128 k-points): 31 s on 16 vCPUs (Intel Xeon)."]}}